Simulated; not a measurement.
{"formula": "YRh2B2C", "space_group": "I4/mmm", "property": "vacancy", "of": {"defect": "Rh vacancy", "charge": 0}, "method": {"name": "r²SCAN supercell, relaxed in a fixed cell", "program": "dft", "known_error": "In 25 pure metals the vacancy's energy was 0.3 eV from the measured one on average and up to 1.1 eV off; no alloy or metallic compound was checked, and of magnetic compounds only two oxides, whose O vacancies were 0.3 and 0.9 eV too high."}, "notes": ["It is in a supercell of 54 atoms that repeats every 9.5 Å.", "In the compound the chemical potential of Rh is at most its element's, and wherever it is lower, the vacancy costs less by as much."], "values": {"formation_energy_with_its_atom_put_in_its_element_eV": 1.48, "the_same_with_no_atom_moved_eV": 2.28, "element_as": "fcc Rh (space group Fm-3m)", "change_of_net_moment_muB": 0.0}, "structure": {"cell": {"a": 3.766, "c": 10.359}, "sites": [["Y", "2a", 0, 0, 0], ["Rh", "4d", 0, 0.5, 0.25], ["B", "4e", 0, 0, 0.3557], ["C", "2b", 0, 0, 0.5]], "relaxed_in": "r²SCAN", "starting_structure": "a calculated one from the Materials Project"}, "ground_state": {"method": "r²SCAN", "program": "dft", "energy_above_hull_meV_per_atom": 0, "magnetic_order": "none"}, "notes_on_the_results": {"notes": ["Relaxing moves the nearest atoms: 4 B by 0.16 Å outwards.", "A learned potential (PET-OMat) gave DFT its first guess, and found no other low minimum by pushing the atoms around this vacancy."]}, "run_times": {"this_property": ["The learned potential PET-OMat, relaxations of a supercell with a vacancy (53 atoms, 1 defect position): 35 s on 16 vCPUs (AMD EPYC).", "r²SCAN relaxation in a fixed cell, 2 runs (3×3×3 k-mesh, 4 steps): 18 s (53 atoms) and 22 s (54 atoms) on 16 vCPUs (AMD EPYC).", "r²SCAN single point, 3 runs (53 atoms): from 26 s (3×3×3 k-mesh, spin-polarised) to 58 s (6×6×6 k-mesh) on 16 vCPUs (AMD EPYC), summing to 1.9 min.", "r²SCAN single point, 3 runs: from 5 s (6 atoms, 243 k-points) to 35 s (53 atoms, 3×3×3 k-mesh) on 4 vCPUs (AMD EPYC), summing to 52 s.", "Together these used 53 vCPU-minutes.", "Its runs, timed or not, include those on the perfect crystal, but not any shared ones behind its element's energy."]}}